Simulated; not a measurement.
{"material": "NbC on InP(001)", "family": "semiconductors under one contact", "design": {"semiconductor": "InP", "face": "(001)", "contact": "NbC"}, "name": "NbC on InP(001)", "semiconductor": "InP", "semiconductor_face": "(001)", "contact": "NbC", "contact_structure": "rock salt", "contact_space_group": "Fm-3m", "spin": "none, so any magnetic order is left out", "terminating_element": null, "segregated_element": null, "method": "Periodic cells of alternating semiconductor and contact, each with two interfaces and its own orientation of the contact, which takes the strain. The learned potential PET-MAD chose each cell's endings and arrangement. Our DFT code then relaxed all but the semiconductor's middle in r²SCAN (PAW, 480 eV). A barrier joins r²SCAN's Fermi level to the bulk's HSE06 band edges through the electrostatic potential in that middle, with spin–orbit coupling in the valence edge. It and the interface energy are means of the cell's two interfaces. The interface energy is against the bulk semiconductor and the strained contact, whose strain energy is the learned potential's, at the chemical potentials given, which are in the middle of any range that is left free, and against the pure element for any added atoms. That with no reservoir has each cell at the potentials that favour it least, of those that the two crystals allow. A relaxation has settled once its forces are under 0.12 eV/Å and the next step promises under 0.03 eV, or once they are under 0.35 eV/Å and two steps have gained under 0.03 eV.", "check_against_measurements": {"summary": "The calculated electron barriers were compared with 84 published values, for cleanly laid metals and a few silicides on 16 semiconductors, and their difference between two semiconductors under one contact was 0.42 eV off (root mean square), or 0.38 eV without two partly finished cases. Diamond, SiC, GaN and ZnO were then set aside, as their barriers had been 0.6 to 1.2 eV off in separate checks of changing the contact, and on the other eleven it was 0.30 eV off, against 0.58 eV for predicting none, with barriers that were 0.16 eV too low on average, and nearly 0.4 eV on ZnS, ZnTe and CdTe. The difference between two contacts on one III–V crystal was worse than predicting none, and so was that between two nitrides or other such compounds on Si or Ge. On Ge, counting a later comparison, six of the seven contacts that were calculated under 0.35 eV measure 0.49 to 0.60. The ordered alloys, InAs, GaSb, AlSb, AlP, BP, BAs, BeTe, CdSe, the polar faces of CdS, compound contacts on any of these but Si and Ge, hole barriers, interface energies and the effect of changing the face are unchecked.", "properties": {"electron barrier": {"bar": "missed, with an error in a change of 0.42 eV, against a bar of 0.40 and 1.50 for predicting no change, once two partly finished cases are counted", "least_change_taken_as_resolved": "0.45 eV"}}, "failed": {"a barrier's change between two contacts on one III–V crystal": "an error in a change of 0.22 eV, against a bar of 0.40 and 0.17 for predicting no change", "a barrier's change between two nitrides or other such compounds on Si or Ge": "an error in a change of 0.36 eV, against a bar of 0.40 and 0.26 for predicting no change"}}, "notes": ["every interface is clean and at 0 K; the search lets the outer 3 to 4 Å of each crystal mix, which for a reactive metal can take up most or all of the contact, as that may be only 11 Å thick", "the search is short and can miss the lowest arrangement, and the barriers have no image lowering or band bending", "the k-mesh is shifted to leave out the zone's centre, so states at a band's very edge aren't sampled; a negative barrier means that the Fermi level lies in the band, and its size is rough", "VASP supplied the band edges' small steps from the k-mesh to the true extrema, and the spin–orbit shift"], "caution": "Some of these results are doubtful; see the notes after them.", "electron_barrier_eV": 0.44, "hole_barrier_eV": 0.9, "hse06_band_gap_eV": 1.34, "interface_energy_J_per_m2": 0.86, "interface_energy_with_no_reservoir_J_per_m2": 1.53, "values_are": "means over the cells", "cells_without_a_result": 0, "barrier_standard_error_eV": 0.08, "barrier_standard_error_is": "from the 0.14 eV by which such a contact's cells usually scatter", "chemical_potentials_against_the_elements_eV": {"In": -0.38, "P": -0.38, "Nb": -0.69, "C": -0.69}, "cells": [{"contact_face": "(111)", "contact_strains_percent": [3.6, -3.3], "area_angstrom2": 104.6, "formula": "C60In48Nb72P55", "electron_barrier_eV": 0.41, "hole_barrier_eV": 0.92, "interface_energy_J_per_m2": 0.63, "rough_electron_barriers_at_the_semiconductors_upper_and_lower_faces_from_the_field_in_its_middle_eV": [0.64, 0.19], "k_mesh": [4, 2, 1], "largest_force_eV_per_angstrom": 0.078, "relaxation_settled": true, "thickest_mixed_layer_angstrom": 0.0, "contact_atoms": 132, "contact_atoms_over_3.6_angstrom_from_the_semiconductors": 86, "structure_from_the_learned_potential": {"lattice_angstrom": [[4.174, 8.349, 0.0], [-8.349, 8.349, 0.0], [-2.489, 3.834, 40.015]], "species": ["Nb", "Nb", "Nb", "Nb", "Nb", "Nb", "Nb", "Nb", "Nb", "Nb", "Nb", "Nb", "C", "C", "C", "C", "C", "C", "C", "C", "C", "C", "C", "C", "Nb", "Nb", "Nb", "Nb", "Nb", "Nb", "Nb", "Nb", "Nb", "Nb", "Nb", "Nb", "P", "P", "P", "P", "P", "P", "P", "In", "In", "In", "In", "In", "In", "P", "P", "P", "P", "P", "P", "In", "In", "In", "In", "In", "In", "P", "P", "P", "P", "P", "P", "In", "In", "In", "In", "In", "In", "P", "P", "P", "P", "P", "P", "In", "In", "In", "In", "In", "In", "P", "P", "P", "P", "P", "P", "In", "In", "In", "In", "In", "In", "P", "P", "P", "P", "P", "P", "In", "In", "In", "In", "In", "In", "P", "P", "P", "P", "P", "P", "In", "In", "In", "In", "In", "In", "P", "P", "P", "P", "P", "P", "In", "In", "In", "In", "In", "In", "P", "P", "P", "P", "P", "P", "Nb", "Nb", "Nb", "Nb", "Nb", "Nb", "Nb", "Nb", "Nb", "Nb", "Nb", "Nb", "C", "C", "C", "C", "C", "C", "C", "C", "C", "C", "C", "C", "Nb", "Nb", "Nb", "Nb", "Nb", "Nb", "Nb", "Nb", "Nb", "Nb", "Nb", "Nb", "C", "C", "C", "C", "C", "C", "C", "C", "C", "C", "C", "C", "Nb", "Nb", "Nb", "Nb", "Nb", "Nb", "Nb", "Nb", "Nb", "Nb", "Nb", "Nb", "C", "C", "C", "C", "C", "C", "C", "C", "C", "C", "C", "C", "Nb", "Nb", "Nb", "Nb", "Nb", "Nb", "Nb", "Nb", "Nb", "Nb", "Nb", "Nb", "C", "C", "C", "C", "C", "C", "C", "C", "C", "C", "C", "C"], "cartesian_positions_angstrom": [[-3.816, 5.25, -16.294], [3.836, 8.034, -16.276], [0.714, 8.058, -16.282], [-5.552, 8.091, -16.282], [-0.672, 5.256, -16.273], [1.07, 2.475, -16.261], [-2.387, 8.081, -16.265], [-4.143, 10.814, -16.259], [-1.011, 10.828, -16.241], [-2.73, 13.575, -16.236], [-2.104, 2.478, -16.214], [2.463, 5.234, -16.199], [-4.324, 14.526, -14.987], [2.226, 8.918, -14.96], [-5.413, 6.226, -14.98], [-2.314, 6.196, -14.968], [0.873, 6.192, -14.938], [-4.018, 9.017, -14.943], [-7.18, 8.953, -14.94], [0.499, 11.761, -14.914], [-0.879, 9.008, -14.917], [-0.555, 3.407, -14.896], [-5.74, 11.741, -14.889], [-2.615, 11.768, -14.878], [-3.92, 7.152, -13.906], [-0.422, 1.535, -13.838], [-0.688, 7.091, -13.842], [-7.057, 7.093, -13.836], [2.394, 7.125, -13.776], [-5.661, 9.948, -13.771], [-2.136, 4.431, -13.786], [-1.008, 12.703, -13.751], [-2.498, 9.997, -13.742], [0.642, 9.848, -13.703], [0.92, 4.294, -13.717], [-4.216, 12.682, -13.713], [0.678, 7.896, -11.99], [0.86, 2.377, -11.994], [-0.722, 10.987, -11.987], [-0.577, 5.308, -11.997], [-4.152, 10.817, -11.89], [-4.211, 14.485, -11.877], [-4.337, 6.007, -11.812], [-1.986, 2.043, -11.056], [-2.185, 14.565, -10.286], [2.078, 6.427, -10.336], [-2.287, 6.027, -10.237], [-2.26, 10.387, -10.138], [-5.99, 10.516, -10.032], [2.198, 8.581, -8.988], [-2.147, 3.866, -8.968], [-2.073, 8.216, -8.894], [-6.206, 8.321, -8.812], [2.065, 4.343, -8.805], [-2.183, 12.519, -8.752], [-0.007, 0.09, -7.39], [-0.1, 4.176, -7.434], [0.104, 8.356, -7.48], [0.004, 12.425, -7.403], [-4.122, 8.286, -7.325], [-4.236, 12.598, -7.269], [0.009, 2.139, -5.898], [-0.004, 6.276, -5.965], [-0.008, 10.374, -5.911], [-4.161, 6.18, -5.917], [-4.179, 10.424, -5.915], [-4.176, 14.707, -5.888], [-6.262, 6.262, -4.428], [-6.262, 10.436, -4.428], [2.087, 6.262, -4.428], [-2.087, 2.087, -4.428], [-2.087, 6.262, -4.428], [-2.087, 10.436, -4.428], [-6.262, 8.349, -2.952], [2.087, 4.174, -2.952], [2.087, 8.349, -2.952], [-2.087, 4.174, -2.952], [-2.087, 8.349, -2.952], [-2.087, 12.524, -2.952], [0.0, 12.524, -1.476], [-4.174, 8.349, -1.476], [-4.174, 12.524, -1.476], [0.0, 0.0, -1.476], [0.0, 4.174, -1.476], [0.0, 8.349, -1.476], [-4.174, 6.262, 0.0], [-4.174, 10.436, 0.0], [-4.174, 14.611, 0.0], [0.0, 2.087, 0.0], [0.0, 6.262, 0.0], [0.0, 10.436, 0.0], [-2.087, 2.087, 1.476], [-2.087, 6.262, 1.476], [-2.087, 10.436, 1.476], [-2.087, 14.611, 1.476], [-6.262, 10.436, 1.476], [2.087, 6.262, 1.476], [-2.087, 4.174, 2.952], [-2.087, 8.349, 2.952], [-2.087, 12.524, 2.952], [-6.262, 8.349, 2.952], [2.087, 4.174, 2.952], [2.087, 8.349, 2.952], [0.0, 0.0, 4.428], [0.0, 4.174, 4.428], [0.0, 8.349, 4.428], [-4.174, 4.174, 4.428], [-4.174, 8.349, 4.428], [-4.174, 12.524, 4.428], [-0.033, 2.085, 5.894], [0.044, 6.262, 5.915], [0.042, 10.426, 5.892], [-4.129, 6.273, 5.93], [-4.199, 10.425, 5.894], [-4.247, 14.621, 5.919], [-2.121, 14.746, 7.301], [-6.302, 10.47, 7.359], [2.057, 6.268, 7.515], [-2.085, 2.06, 7.437], [-2.006, 6.211, 7.412], [-2.069, 10.365, 7.294], [-2.074, 12.558, 8.573], [-2.053, 8.327, 8.851], [-6.478, 8.43, 8.879], [-1.874, 4.124, 8.939], [2.047, 8.37, 8.988], [1.976, 4.105, 8.956], [-4.171, 4.318, 9.969], [-4.106, 12.525, 10.05], [-4.27, 8.422, 10.099], [-0.063, 8.254, 10.537], [-0.156, 0.366, 10.661], [0.075, 3.596, 10.816], [-3.599, 10.507, 11.543], [-0.09, 10.746, 11.588], [-4.696, 6.308, 11.582], [-3.724, 14.532, 11.591], [1.508, 6.124, 11.658], [-1.681, 6.107, 11.685], [-1.83, 9.996, 13.378], [0.235, 1.647, 13.383], [-6.337, 7.062, 13.385], [-3.61, 12.684, 13.394], [3.05, 7.099, 13.393], [-0.436, 12.688, 13.408], [-0.088, 7.128, 13.432], [1.59, 4.425, 13.458], [-3.187, 7.079, 13.46], [-1.491, 4.408, 13.472], [1.272, 9.946, 13.48], [-4.954, 9.937, 13.513], [-7.951, 8.13, 14.515], [-2.071, 13.621, 14.537], [-1.691, 8.132, 14.562], [-5.177, 13.643, 14.563], [-4.843, 8.09, 14.578], [-6.594, 10.85, 14.578], [-1.336, 2.484, 14.583], [1.44, 8.094, 14.586], [0.02, 5.302, 14.606], [-3.116, 5.297, 14.602], [-0.294, 10.844, 14.636], [-3.45, 10.832, 14.636], [-1.911, 11.795, 15.867], [-3.664, 14.62, 15.876], [2.983, 8.99, 15.888], [-4.728, 6.254, 15.902], [-5.067, 11.805, 15.897], [1.567, 6.257, 15.901], [-2.939, 3.454, 15.905], [-3.291, 8.98, 15.912], [-6.474, 9.003, 15.908], [0.183, 3.415, 15.917], [-1.577, 6.268, 15.922], [-0.177, 9.003, 15.922], [1.364, 9.957, 17.224], [3.093, 7.165, 17.227], [-3.516, 12.746, 17.202], [-1.779, 9.967, 17.228], [-0.033, 7.167, 17.234], [1.701, 4.394, 17.222], [-4.91, 9.96, 17.219], [-3.182, 7.158, 17.236], [-1.42, 4.398, 17.22], [0.303, 1.61, 17.232], [-6.311, 7.167, 17.224], [-0.382, 12.732, 17.216], [-1.643, 8.116, 18.539], [0.103, 5.328, 18.54], [-6.509, 10.902, 18.535], [-4.779, 8.117, 18.53], [-3.033, 5.324, 18.54], [-1.3, 2.56, 18.542], [-7.898, 8.111, 18.529], [-1.986, 13.673, 18.53], [-0.256, 10.905, 18.548], [1.493, 8.117, 18.546], [-5.11, 13.675, 18.532], [-3.385, 10.907, 18.541], [-0.104, 9.054, 19.824], [1.638, 6.273, 19.83], [-4.978, 11.835, 19.829], [-3.241, 9.052, 19.824], [-1.494, 6.269, 19.831], [0.248, 3.488, 19.834], [-6.366, 9.054, 19.828], [-4.625, 6.266, 19.826], [-2.888, 3.489, 19.838], [3.03, 9.06, 19.827], [-3.581, 14.618, 19.827], [-1.843, 11.837, 19.832], [-3.089, 7.211, 21.119], [-1.348, 4.435, 21.119], [0.395, 1.651, 21.119], [-6.215, 7.212, 21.121], [-0.302, 12.786, 21.126], [1.432, 9.995, 21.119], [3.168, 7.225, 21.12], [-3.439, 12.78, 21.116], [-1.698, 9.99, 21.12], [0.037, 7.23, 21.13], [1.784, 4.438, 21.122], [-4.828, 10.0, 21.121], [-1.563, 8.147, 22.442], [0.179, 5.389, 22.427], [-6.428, 10.946, 22.431], [-4.684, 8.141, 22.436], [-2.957, 5.376, 22.444], [-1.209, 2.572, 22.433], [-7.821, 8.145, 22.417], [-1.913, 13.724, 22.434], [-0.172, 10.911, 22.435], [1.57, 8.157, 22.438], [-5.033, 13.732, 22.43], [-3.303, 10.926, 22.425]]}, "structure_relaxed_in_r2scan": {"lattice_angstrom": [[4.174, 8.349, 0.0], [-8.349, 8.349, 0.0], [-2.521, 3.75, 40.025]], "species": ["Nb", "Nb", "Nb", "Nb", "Nb", "Nb", "Nb", "Nb", "Nb", "Nb", "Nb", "Nb", "C", "C", "C", "C", "C", "C", "C", "C", "C", "C", "C", "C", "Nb", "Nb", "Nb", "Nb", "Nb", "Nb", "Nb", "Nb", "Nb", "Nb", "Nb", "Nb", "P", "P", "P", "P", "P", "P", "P", "In", "In", "In", "In", "In", "In", "P", "P", "P", "P", "P", "P", "In", "In", "In", "In", "In", "In", "P", "P", "P", "P", "P", "P", "In", "In", "In", "In", "In", "In", "P", "P", "P", "P", "P", "P", "In", "In", "In", "In", "In", "In", "P", "P", "P", "P", "P", "P", "In", "In", "In", "In", "In", "In", "P", "P", "P", "P", "P", "P", "In", "In", "In", "In", "In", "In", "P", "P", "P", "P", "P", "P", "In", "In", "In", "In", "In", "In", "P", "P", "P", "P", "P", "P", "In", "In", "In", "In", "In", "In", "P", "P", "P", "P", "P", "P", "Nb", "Nb", "Nb", "Nb", "Nb", "Nb", "Nb", "Nb", "Nb", "Nb", "Nb", "Nb", "C", "C", "C", "C", "C", "C", "C", "C", "C", "C", "C", "C", "Nb", "Nb", "Nb", "Nb", "Nb", "Nb", "Nb", "Nb", "Nb", "Nb", "Nb", "Nb", "C", "C", "C", "C", "C", "C", "C", "C", "C", "C", "C", "C", "Nb", "Nb", "Nb", "Nb", "Nb", "Nb", "Nb", "Nb", "Nb", "Nb", "Nb", "Nb", "C", "C", "C", "C", "C", "C", "C", "C", "C", "C", "C", "C", "Nb", "Nb", "Nb", "Nb", "Nb", "Nb", "Nb", "Nb", "Nb", "Nb", "Nb", "Nb", "C", "C", "C", "C", "C", "C", "C", "C", "C", "C", "C", "C"], "cartesian_positions_angstrom": [[-3.845, 5.337, -16.342], [3.829, 8.079, -16.322], [0.718, 8.076, -16.327], [-5.588, 8.121, -16.286], [-0.708, 5.285, -16.285], [1.03, 2.514, -16.285], [-2.412, 8.096, -16.249], [-4.171, 10.876, -16.293], [-1.054, 10.859, -16.276], [-2.746, 13.607, -16.251], [-2.122, 2.524, -16.217], [2.43, 5.27, -16.214], [-4.36, 14.573, -15.026], [2.215, 8.972, -14.988], [-5.442, 6.268, -14.992], [-2.342, 6.245, -14.995], [0.836, 6.248, -14.984], [-4.051, 9.037, -14.98], [-7.211, 8.994, -14.986], [0.472, 11.814, -14.962], [-0.905, 9.044, -14.971], [-0.598, 3.448, -14.951], [-5.779, 11.79, -14.947], [-2.638, 11.799, -14.947], [-3.954, 7.179, -13.902], [-0.426, 1.582, -13.865], [-0.722, 7.143, -13.865], [-7.098, 7.135, -13.844], [2.35, 7.192, -13.786], [-5.695, 9.996, -13.806], [-2.166, 4.493, -13.796], [-1.03, 12.71, -13.809], [-2.548, 10.038, -13.78], [0.593, 9.876, -13.734], [0.871, 4.34, -13.766], [-4.246, 12.691, -13.759], [0.676, 7.959, -11.995], [0.86, 2.428, -12.011], [-0.773, 10.995, -12.025], [-0.575, 5.384, -12.004], [-4.178, 10.834, -11.932], [-4.238, 14.53, -11.911], [-4.241, 5.918, -11.828], [-2.014, 2.082, -11.046], [-2.153, 14.55, -10.358], [2.08, 6.404, -10.35], [-2.25, 6.035, -10.202], [-2.308, 10.371, -10.162], [-5.989, 10.484, -10.055], [2.198, 8.558, -8.997], [-2.136, 3.866, -8.936], [-2.064, 8.221, -8.873], [-6.194, 8.287, -8.836], [2.066, 4.318, -8.812], [-2.178, 12.518, -8.784], [0.005, 0.066, -7.406], [-0.083, 4.156, -7.412], [0.122, 8.349, -7.468], [-0.006, 12.425, -7.407], [-4.124, 8.277, -7.323], [-4.227, 12.595, -7.289], [0.013, 2.11, -5.892], [-0.0, 6.268, -5.952], [-0.009, 10.377, -5.906], [-4.164, 6.175, -5.908], [-4.179, 10.426, -5.917], [-4.175, 14.694, -5.885], [-6.262, 6.262, -4.428], [-6.262, 10.436, -4.428], [2.087, 6.262, -4.428], [-2.087, 2.087, -4.428], [-2.087, 6.262, -4.428], [-2.087, 10.436, -4.428], [-6.262, 8.349, -2.952], [2.087, 4.174, -2.952], [2.087, 8.349, -2.952], [-2.087, 4.174, -2.952], [-2.087, 8.349, -2.952], [-2.087, 12.524, -2.952], [0.0, 12.524, -1.476], [-4.174, 8.349, -1.476], [-4.174, 12.524, -1.476], [0.0, 0.0, -1.476], [0.0, 4.174, -1.476], [0.0, 8.349, -1.476], [-4.174, 6.262, 0.0], [-4.174, 10.436, 0.0], [-4.174, 14.611, 0.0], [0.0, 2.087, 0.0], [0.0, 6.262, 0.0], [0.0, 10.436, 0.0], [-2.087, 2.087, 1.476], [-2.087, 6.262, 1.476], [-2.087, 10.436, 1.476], [-2.087, 14.611, 1.476], [-6.262, 10.436, 1.476], [2.087, 6.262, 1.476], [-2.087, 4.174, 2.952], [-2.087, 8.349, 2.952], [-2.087, 12.524, 2.952], [-6.262, 8.349, 2.952], [2.087, 4.174, 2.952], [2.087, 8.349, 2.952], [0.0, 0.0, 4.428], [0.0, 4.174, 4.428], [0.0, 8.349, 4.428], [-4.174, 4.174, 4.428], [-4.174, 8.349, 4.428], [-4.174, 12.524, 4.428], [-0.032, 2.086, 5.888], [0.052, 6.266, 5.907], [0.044, 10.429, 5.884], [-4.123, 6.275, 5.917], [-4.185, 10.428, 5.888], [-4.241, 14.623, 5.91], [-2.109, 14.776, 7.288], [-6.288, 10.477, 7.347], [2.066, 6.283, 7.514], [-2.09, 2.064, 7.437], [-2.002, 6.208, 7.407], [-2.059, 10.374, 7.3], [-2.058, 12.586, 8.565], [-2.021, 8.332, 8.854], [-6.468, 8.449, 8.877], [-1.87, 4.13, 8.93], [2.053, 8.38, 9.004], [1.979, 4.119, 8.935], [-4.161, 4.343, 9.982], [-4.098, 12.565, 10.041], [-4.245, 8.482, 10.073], [-0.04, 8.265, 10.576], [-0.138, 0.385, 10.696], [0.101, 3.625, 10.84], [-3.561, 10.565, 11.551], [-0.094, 10.78, 11.614], [-4.688, 6.381, 11.57], [-3.676, 14.567, 11.61], [1.565, 6.103, 11.634], [-1.696, 6.102, 11.654], [-1.813, 9.947, 13.389], [0.249, 1.643, 13.405], [-6.316, 7.053, 13.428], [-3.593, 12.689, 13.435], [3.064, 7.082, 13.423], [-0.407, 12.711, 13.423], [-0.074, 7.122, 13.438], [1.608, 4.414, 13.477], [-3.169, 7.077, 13.486], [-1.464, 4.406, 13.484], [1.278, 9.94, 13.471], [-4.927, 9.924, 13.494], [-7.949, 8.118, 14.57], [-2.042, 13.612, 14.576], [-1.674, 8.108, 14.599], [-5.169, 13.633, 14.608], [-4.822, 8.091, 14.612], [-6.56, 10.834, 14.58], [-1.338, 2.485, 14.585], [1.442, 8.088, 14.612], [0.049, 5.299, 14.633], [-3.08, 5.283, 14.632], [-0.29, 10.851, 14.651], [-3.436, 10.826, 14.648], [-1.915, 11.812, 15.888], [-3.641, 14.572, 15.91], [2.957, 9.013, 15.895], [-4.687, 6.221, 15.91], [-5.062, 11.801, 15.903], [1.582, 6.229, 15.92], [-2.934, 3.457, 15.911], [-3.277, 8.994, 15.916], [-6.446, 9.01, 15.898], [0.189, 3.42, 15.909], [-1.547, 6.237, 15.925], [-0.179, 9.005, 15.928], [1.357, 9.945, 17.229], [3.102, 7.158, 17.224], [-3.518, 12.73, 17.217], [-1.774, 9.95, 17.223], [-0.034, 7.163, 17.233], [1.695, 4.379, 17.234], [-4.91, 9.945, 17.225], [-3.173, 7.154, 17.228], [-1.429, 4.376, 17.236], [0.312, 1.592, 17.221], [-6.299, 7.158, 17.219], [-0.385, 12.722, 17.224], [-1.66, 8.085, 18.576], [0.08, 5.309, 18.569], [-6.528, 10.887, 18.562], [-4.792, 8.095, 18.562], [-3.041, 5.313, 18.579], [-1.302, 2.516, 18.568], [-7.912, 8.089, 18.559], [-1.995, 13.657, 18.571], [-0.256, 10.868, 18.566], [1.481, 8.099, 18.575], [-5.11, 13.646, 18.562], [-3.386, 10.877, 18.554], [-0.127, 9.025, 19.834], [1.616, 6.242, 19.824], [-4.998, 11.816, 19.825], [-3.254, 9.024, 19.829], [-1.515, 6.247, 19.828], [0.224, 3.471, 19.827], [-6.386, 9.023, 19.822], [-4.658, 6.252, 19.833], [-2.911, 3.466, 19.83], [2.998, 9.026, 19.831], [-3.603, 14.595, 19.827], [-1.867, 11.815, 19.825], [-3.126, 7.177, 21.09], [-1.376, 4.4, 21.069], [0.34, 1.617, 21.08], [-6.251, 7.176, 21.104], [-0.344, 12.768, 21.09], [1.396, 9.957, 21.115], [3.139, 7.198, 21.088], [-3.472, 12.746, 21.082], [-1.731, 9.965, 21.096], [-0.018, 7.192, 21.096], [1.75, 4.39, 21.108], [-4.856, 9.974, 21.073], [-1.613, 8.117, 22.447], [0.131, 5.348, 22.437], [-6.476, 10.904, 22.425], [-4.734, 8.116, 22.429], [-3.004, 5.336, 22.43], [-1.26, 2.546, 22.427], [-7.861, 8.112, 22.422], [-1.96, 13.682, 22.441], [-0.219, 10.885, 22.436], [1.523, 8.113, 22.438], [-5.094, 13.693, 22.435], [-3.347, 10.895, 22.428]]}}, {"contact_face": "(110)", "contact_strains_percent": [4.1, -1.8], "area_angstrom2": 87.1, "formula": "C37In41Nb47P44", "electron_barrier_eV": 0.54, "hole_barrier_eV": 0.8, "interface_energy_J_per_m2": 0.89, "rough_electron_barriers_at_the_semiconductors_upper_and_lower_faces_from_the_field_in_its_middle_eV": [0.46, 0.62], "k_mesh": [4, 4, 1], "largest_force_eV_per_angstrom": 0.108, "relaxation_settled": true, "thickest_mixed_layer_angstrom": 0.0, "contact_atoms": 84, "contact_atoms_over_3.6_angstrom_from_the_semiconductors": 48, "structure_from_the_learned_potential": {"lattice_angstrom": [[4.174, 8.349, 0.0], [-8.349, 4.174, 0.0], [-2.134, 3.183, 36.714]], "species": ["C", "C", "C", "Nb", "C", "Nb", "C", "Nb", "Nb", "C", "Nb", "Nb", "Nb", "Nb", "Nb", "Nb", "Nb", "Nb", "C", "C", "C", "C", "C", "C", "Nb", "Nb", "Nb", "Nb", "Nb", "Nb", "C", "P", "P", "P", "P", "P", "P", "In", "In", "In", "In", "In", "P", "P", "P", "P", "P", "In", "In", "In", "In", "In", "P", "P", "P", "P", "P", "In", "In", "In", "In", "In", "P", "P", "P", "P", "P", "In", "In", "In", "In", "In", "P", "P", "P", "P", "P", "In", "In", "In", "In", "In", "P", "P", "P", "P", "P", "In", "In", "In", "In", "In", "P", "P", "P", "P", "P", "In", "In", "In", "In", "In", "P", "P", "P", "P", "P", "In", "In", "In", "In", "In", "P", "P", "P", "In", "Nb", "Nb", "Nb", "Nb", "Nb", "C", "C", "C", "C", "C", "C", "Nb", "Nb", "Nb", "Nb", "Nb", "Nb", "Nb", "C", "Nb", "C", "C", "C", "Nb", "C", "Nb", "C", "Nb", "Nb", "Nb", "Nb", "Nb", "Nb", "Nb", "Nb", "C", "C", "C", "C", "C", "C", "Nb", "Nb", "Nb", "Nb", "Nb", "Nb", "C", "C", "C", "C", "C", "C"], "cartesian_positions_angstrom": [[-3.79, 7.045, -16.198], [-0.997, 5.641, -16.186], [1.748, 4.26, -16.16], [-2.69, 9.142, -16.159], [1.096, 9.813, -16.122], [0.054, 7.727, -16.169], [-1.69, 11.219, -16.12], [-2.048, 3.563, -16.145], [-4.834, 4.931, -16.121], [3.877, 8.42, -16.105], [2.817, 6.35, -16.135], [0.727, 2.158, -16.099], [-2.39, 6.378, -14.649], [-5.174, 7.734, -14.636], [0.378, 4.944, -14.63], [-0.304, 10.508, -14.591], [2.483, 9.093, -14.574], [-3.073, 11.919, -14.552], [-1.309, 8.419, -14.564], [1.403, 7.029, -14.562], [-4.107, 9.807, -14.574], [-3.439, 4.285, -14.542], [-0.678, 2.856, -14.533], [-6.21, 5.66, -14.506], [-2.054, 3.561, -13.161], [0.061, 7.703, -13.152], [-2.848, 9.004, -13.13], [-4.717, 5.208, -13.097], [2.845, 6.292, -13.107], [0.692, 2.143, -13.066], [-3.773, 7.089, -13.07], [1.711, 4.239, -12.565], [-5.754, 2.926, -12.491], [3.888, 8.368, -12.477], [1.016, 9.818, -12.468], [-1.083, 5.682, -12.451], [-4.251, 9.397, -11.119], [-6.073, 6.275, -10.459], [-2.939, 6.207, -10.502], [-1.347, 2.259, -10.456], [1.845, 6.426, -10.358], [-2.294, 10.485, -9.996], [1.994, 4.215, -8.899], [2.165, 8.528, -8.918], [-2.035, 8.191, -8.907], [-2.097, 4.236, -8.912], [-6.262, 4.282, -8.744], [0.053, 8.342, -7.432], [-4.12, 4.127, -7.358], [-4.203, 8.341, -7.45], [-0.025, 0.008, -7.317], [-0.042, 4.198, -7.384], [-4.178, 2.047, -5.9], [-4.172, 6.261, -5.92], [-4.172, 10.408, -5.911], [-0.012, 2.115, -5.882], [0.017, 6.28, -5.905], [2.087, 6.262, -4.428], [-2.087, 2.087, -4.428], [-2.087, 6.262, -4.428], [-2.087, 10.436, -4.428], [-6.262, 6.262, -4.428], [2.087, 8.349, -2.952], [-2.087, 4.174, -2.952], [-2.087, 8.349, -2.952], [-6.262, 4.174, -2.952], [2.087, 4.174, -2.952], [-4.174, 8.349, -1.476], [0.0, 0.0, -1.476], [0.0, 4.174, -1.476], [0.0, 8.349, -1.476], [-4.174, 4.174, -1.476], [-4.174, 10.436, 0.0], [0.0, 2.087, 0.0], [0.0, 6.262, 0.0], [-4.174, 2.087, 0.0], [-4.174, 6.262, 0.0], [-2.087, 6.262, 1.476], [-2.087, 10.436, 1.476], [-6.262, 6.262, 1.476], [2.087, 6.262, 1.476], [-2.087, 2.087, 1.476], [-2.087, 8.349, 2.952], [-6.262, 4.174, 2.952], [2.087, 4.174, 2.952], [2.087, 8.349, 2.952], [-2.087, 4.174, 2.952], [0.0, 4.174, 4.428], [0.0, 8.349, 4.428], [-4.174, 4.174, 4.428], [-4.174, 8.349, 4.428], [0.0, 0.0, 4.428], [0.02, 6.271, 5.88], [-4.113, 2.097, 5.936], [-4.241, 6.244, 5.91], [-4.168, 10.444, 5.911], [-0.01, 2.075, 5.894], [-6.328, 6.235, 7.431], [2.084, 6.3, 7.398], [-2.022, 2.064, 7.464], [-2.105, 6.203, 7.284], [-2.053, 10.494, 7.361], [-2.034, 8.314, 8.714], [2.024, 4.182, 8.819], [-1.952, 4.211, 8.87], [-6.477, 4.154, 8.996], [2.178, 8.335, 9.017], [-4.13, 8.818, 10.065], [-4.197, 4.17, 10.093], [-0.018, 7.952, 10.258], [0.086, 4.616, 10.618], [-4.347, 11.906, 10.898], [-0.684, 10.266, 12.086], [-2.696, 6.002, 12.133], [-5.642, 7.485, 12.139], [-1.24, 2.19, 12.188], [-1.721, 8.152, 12.725], [-6.675, 5.423, 12.764], [0.982, 6.622, 12.761], [-4.566, 9.56, 12.777], [-3.761, 3.938, 12.858], [-0.335, 7.429, 14.126], [0.338, 1.892, 14.146], [-5.253, 4.675, 14.155], [-3.14, 8.852, 14.14], [2.401, 6.062, 14.185], [-2.363, 3.257, 14.212], [-4.182, 6.748, 14.202], [3.482, 8.141, 14.232], [0.705, 9.571, 14.246], [-2.053, 10.916, 14.239], [1.404, 3.929, 14.28], [-1.437, 5.317, 14.296], [-1.022, 2.562, 15.744], [-0.693, 10.22, 15.725], [-1.737, 8.131, 15.718], [-2.765, 6.047, 15.749], [-5.588, 7.457, 15.751], [2.112, 8.818, 15.736], [1.027, 6.741, 15.752], [-3.506, 11.629, 15.735], [-4.522, 9.556, 15.749], [-0.007, 4.635, 15.788], [-6.592, 5.309, 15.805], [-3.866, 3.981, 15.844], [-2.103, 10.912, 17.324], [-4.173, 6.766, 17.314], [3.473, 8.154, 17.345], [1.374, 3.953, 17.373], [0.715, 9.525, 17.327], [-1.39, 5.345, 17.374], [-0.361, 7.444, 17.354], [-2.433, 3.26, 17.387], [-3.129, 8.829, 17.349], [-5.221, 4.662, 17.414], [2.423, 6.051, 17.367], [0.356, 1.865, 17.402], [-4.524, 9.523, 18.96], [-6.6, 5.362, 19.002], [1.019, 6.764, 18.961], [-1.053, 2.576, 18.993], [-1.748, 8.139, 18.964], [-3.819, 3.963, 19.005], [-2.789, 6.048, 18.958], [-0.686, 10.216, 18.926], [-5.564, 7.442, 18.955], [-3.474, 11.607, 18.929], [-0.003, 4.662, 18.974], [2.087, 8.828, 18.953]]}, "structure_relaxed_in_r2scan": {"lattice_angstrom": [[4.174, 8.349, 0.0], [-8.349, 4.174, 0.0], [-2.153, 3.085, 36.689]], "species": ["C", "C", "C", "Nb", "C", "Nb", "C", "Nb", "Nb", "C", "Nb", "Nb", "Nb", "Nb", "Nb", "Nb", "Nb", "Nb", "C", "C", "C", "C", "C", "C", "Nb", "Nb", "Nb", "Nb", "Nb", "Nb", "C", "P", "P", "P", "P", "P", "P", "In", "In", "In", "In", "In", "P", "P", "P", "P", "P", "In", "In", "In", "In", "In", "P", "P", "P", "P", "P", "In", "In", "In", "In", "In", "P", "P", "P", "P", "P", "In", "In", "In", "In", "In", "P", "P", "P", "P", "P", "In", "In", "In", "In", "In", "P", "P", "P", "P", "P", "In", "In", "In", "In", "In", "P", "P", "P", "P", "P", "In", "In", "In", "In", "In", "P", "P", "P", "P", "P", "In", "In", "In", "In", "In", "P", "P", "P", "In", "Nb", "Nb", "Nb", "Nb", "Nb", "C", "C", "C", "C", "C", "C", "Nb", "Nb", "Nb", "Nb", "Nb", "Nb", "Nb", "C", "Nb", "C", "C", "C", "Nb", "C", "Nb", "C", "Nb", "Nb", "Nb", "Nb", "Nb", "Nb", "Nb", "Nb", "C", "C", "C", "C", "C", "C", "Nb", "Nb", "Nb", "Nb", "Nb", "Nb", "C", "C", "C", "C", "C", "C"], "cartesian_positions_angstrom": [[-3.686, 7.137, -16.216], [-0.908, 5.734, -16.208], [1.847, 4.349, -16.196], [-2.626, 9.231, -16.173], [1.177, 9.911, -16.164], [0.122, 7.783, -16.192], [-1.607, 11.291, -16.158], [-1.946, 3.674, -16.163], [-4.757, 5.018, -16.154], [3.956, 8.507, -16.152], [2.901, 6.414, -16.153], [0.823, 2.254, -16.125], [-2.283, 6.462, -14.659], [-5.115, 7.812, -14.641], [0.455, 5.021, -14.617], [-0.22, 10.584, -14.614], [2.564, 9.206, -14.586], [-2.977, 12.003, -14.564], [-1.218, 8.497, -14.618], [1.491, 7.137, -14.612], [-4.029, 9.898, -14.59], [-3.35, 4.355, -14.578], [-0.598, 2.952, -14.576], [-6.131, 5.738, -14.536], [-1.963, 3.664, -13.172], [0.149, 7.799, -13.188], [-2.776, 9.068, -13.159], [-4.626, 5.28, -13.129], [2.904, 6.372, -13.142], [0.787, 2.259, -13.096], [-3.678, 7.154, -13.114], [1.814, 4.325, -12.561], [-5.675, 2.997, -12.504], [3.986, 8.456, -12.507], [1.084, 9.921, -12.46], [-0.969, 5.78, -12.414], [-4.198, 9.381, -11.145], [-6.13, 6.262, -10.452], [-2.946, 6.197, -10.54], [-1.314, 2.275, -10.408], [1.963, 6.367, -10.271], [-2.215, 10.483, -10.058], [2.009, 4.17, -8.851], [2.16, 8.533, -8.929], [-2.026, 8.191, -8.94], [-2.108, 4.254, -8.911], [-6.266, 4.266, -8.762], [0.044, 8.342, -7.43], [-4.125, 4.132, -7.358], [-4.165, 8.346, -7.444], [-0.027, 0.002, -7.326], [-0.054, 4.206, -7.369], [-4.18, 2.051, -5.904], [-4.17, 6.263, -5.921], [-4.173, 10.41, -5.911], [-0.014, 2.109, -5.887], [0.016, 6.286, -5.901], [2.087, 6.262, -4.428], [-2.087, 2.087, -4.428], [-2.087, 6.262, -4.428], [-2.087, 10.436, -4.428], [-6.262, 6.262, -4.428], [2.087, 8.349, -2.952], [-2.087, 4.174, -2.952], [-2.087, 8.349, -2.952], [-6.262, 4.174, -2.952], [2.087, 4.174, -2.952], [-4.174, 8.349, -1.476], [0.0, 0.0, -1.476], [0.0, 4.174, -1.476], [0.0, 8.349, -1.476], [-4.174, 4.174, -1.476], [-4.174, 10.436, 0.0], [0.0, 2.087, 0.0], [0.0, 6.262, 0.0], [-4.174, 2.087, 0.0], [-4.174, 6.262, 0.0], [-2.087, 6.262, 1.476], [-2.087, 10.436, 1.476], [-6.262, 6.262, 1.476], [2.087, 6.262, 1.476], [-2.087, 2.087, 1.476], [-2.087, 8.349, 2.952], [-6.262, 4.174, 2.952], [2.087, 4.174, 2.952], [2.087, 8.349, 2.952], [-2.087, 4.174, 2.952], [0.0, 4.174, 4.428], [0.0, 8.349, 4.428], [-4.174, 4.174, 4.428], [-4.174, 8.349, 4.428], [0.0, 0.0, 4.428], [0.013, 6.276, 5.879], [-4.121, 2.096, 5.942], [-4.246, 6.242, 5.907], [-4.168, 10.445, 5.916], [-0.018, 2.073, 5.89], [-6.336, 6.22, 7.421], [2.078, 6.306, 7.388], [-2.028, 2.064, 7.46], [-2.114, 6.212, 7.277], [-2.057, 10.485, 7.376], [-2.034, 8.308, 8.728], [1.99, 4.177, 8.785], [-1.94, 4.212, 8.855], [-6.481, 4.159, 9.015], [2.217, 8.335, 9.023], [-4.176, 8.793, 10.011], [-4.182, 4.203, 10.038], [0.014, 7.977, 10.251], [0.099, 4.661, 10.606], [-4.294, 11.844, 10.923], [-0.656, 10.267, 12.056], [-2.627, 6.002, 12.097], [-5.576, 7.428, 12.111], [-1.168, 2.135, 12.105], [-1.637, 8.13, 12.733], [-6.57, 5.37, 12.755], [1.019, 6.631, 12.73], [-4.515, 9.495, 12.77], [-3.699, 3.929, 12.824], [-0.272, 7.406, 14.137], [0.45, 1.842, 14.161], [-5.183, 4.628, 14.151], [-3.084, 8.846, 14.148], [2.473, 6.045, 14.142], [-2.339, 3.271, 14.232], [-4.072, 6.76, 14.174], [3.562, 8.135, 14.212], [0.782, 9.607, 14.228], [-1.98, 10.852, 14.224], [1.484, 3.865, 14.262], [-1.404, 5.282, 14.28], [-0.94, 2.565, 15.706], [-0.627, 10.205, 15.743], [-1.656, 8.155, 15.733], [-2.692, 6.021, 15.753], [-5.528, 7.428, 15.74], [2.181, 8.808, 15.72], [1.094, 6.686, 15.704], [-3.434, 11.597, 15.73], [-4.438, 9.581, 15.743], [0.058, 4.619, 15.761], [-6.558, 5.243, 15.789], [-3.806, 3.914, 15.81], [-2.012, 10.92, 17.326], [-4.131, 6.713, 17.276], [3.505, 8.059, 17.343], [1.479, 4.009, 17.368], [0.745, 9.466, 17.298], [-1.301, 5.381, 17.367], [-0.286, 7.423, 17.324], [-2.369, 3.247, 17.349], [-3.066, 8.818, 17.321], [-5.154, 4.636, 17.366], [2.496, 6.035, 17.328], [0.414, 1.852, 17.351], [-4.519, 9.375, 18.905], [-6.473, 5.48, 18.926], [1.145, 6.798, 18.919], [-1.008, 2.469, 18.916], [-1.698, 8.079, 18.95], [-3.751, 4.001, 18.943], [-2.719, 6.024, 18.936], [-0.622, 10.208, 18.911], [-5.498, 7.422, 18.932], [-3.411, 11.604, 18.91], [0.048, 4.632, 18.936], [2.147, 8.824, 18.933]]}}, {"contact_face": "(100)", "contact_strains_percent": [-1.8, -1.8], "area_angstrom2": 87.1, "formula": "C49In40Nb54P43", "electron_barrier_eV": 0.35, "hole_barrier_eV": 0.98, "interface_energy_J_per_m2": 1.07, "k_mesh": [4, 4, 1], "largest_force_eV_per_angstrom": 0.092, "relaxation_settled": true, "thickest_mixed_layer_angstrom": 0.0, "contact_atoms": 103, "contact_atoms_over_3.6_angstrom_from_the_semiconductors": 70, "structure_from_the_learned_potential": {"lattice_angstrom": [[4.174, 8.349, 0.0], [-8.349, 4.174, 0.0], [-2.06, -1.86, 38.102]], "species": ["C", "C", "C", "C", "Nb", "C", "Nb", "C", "C", "Nb", "C", "Nb", "C", "Nb", "Nb", "Nb", "Nb", "Nb", "Nb", "Nb", "Nb", "Nb", "Nb", "Nb", "Nb", "Nb", "Nb", "C", "C", "C", "C", "C", "P", "P", "P", "P", "P", "In", "In", "In", "In", "In", "P", "P", "P", "P", "P", "In", "In", "In", "In", "In", "P", "P", "P", "P", "P", "In", "In", "In", "In", "In", "P", "P", "P", "P", "P", "In", "In", "In", "In", "In", "P", "P", "P", "P", "P", "In", "In", "In", "In", "In", "P", "P", "P", "P", "P", "In", "In", "In", "In", "In", "P", "P", "P", "P", "P", "In", "In", "In", "In", "In", "P", "P", "P", "P", "P", "In", "In", "In", "In", "In", "P", "P", "P", "C", "C", "C", "C", "C", "C", "C", "Nb", "C", "Nb", "Nb", "Nb", "Nb", "Nb", "Nb", "Nb", "Nb", "Nb", "Nb", "Nb", "Nb", "Nb", "Nb", "Nb", "C", "Nb", "Nb", "C", "C", "C", "C", "C", "C", "C", "C", "C", "C", "C", "C", "C", "C", "C", "C", "C", "Nb", "Nb", "Nb", "Nb", "Nb", "Nb", "Nb", "Nb", "Nb", "C", "C", "C", "C", "C", "C", "C", "C", "C", "Nb", "Nb", "Nb", "Nb", "Nb", "Nb", "Nb", "Nb", "Nb"], "cartesian_positions_angstrom": [[-5.148, 4.702, -15.857], [0.43, 1.922, -15.817], [-2.356, 10.266, -15.839], [-0.968, 6.103, -15.821], [-4.436, 2.613, -15.958], [-2.354, 3.302, -15.806], [-4.456, 9.579, -15.935], [1.817, 4.706, -15.773], [-3.739, 7.491, -15.784], [1.134, 6.798, -15.921], [3.199, 7.483, -15.779], [-1.683, 1.208, -15.92], [0.431, 8.88, -15.767], [-3.062, 5.393, -15.883], [-0.274, 4.036, -15.859], [-7.239, 3.981, -15.862], [-1.649, 8.192, -15.842], [-5.796, 6.806, -15.813], [0.457, 1.922, -13.72], [-2.323, 3.395, -13.692], [-5.176, 4.659, -13.693], [1.754, 4.678, -13.648], [-2.366, 10.284, -13.69], [3.276, 7.465, -13.633], [-1.034, 6.091, -13.648], [0.33, 8.874, -13.62], [-3.678, 7.469, -13.611], [-3.042, 5.388, -13.608], [-0.273, 4.01, -13.562], [-7.245, 4.014, -13.568], [-1.672, 8.199, -13.539], [-5.854, 6.808, -13.419], [-1.658, 1.249, -12.558], [1.046, 6.767, -12.364], [-4.536, 2.611, -12.284], [-4.326, 9.656, -12.17], [-5.104, 6.268, -11.808], [-1.991, 6.278, -10.794], [-2.125, 10.425, -10.383], [2.304, 6.245, -10.192], [-1.398, 2.086, -10.127], [-6.93, 6.311, -10.054], [-2.056, 8.262, -9.028], [-2.106, 4.277, -9.004], [-6.317, 4.124, -8.844], [2.15, 8.355, -8.784], [2.069, 4.214, -8.721], [-0.032, 8.365, -7.434], [-4.162, 4.151, -7.462], [-4.093, 8.305, -7.413], [0.024, -0.045, -7.265], [-0.095, 4.269, -7.356], [-4.172, 2.091, -5.937], [-4.162, 6.22, -5.936], [-4.159, 10.365, -5.879], [-0.006, 2.125, -5.912], [-0.018, 6.326, -5.89], [2.087, 6.262, -4.428], [-2.087, 2.087, -4.428], [-2.087, 6.262, -4.428], [-2.087, 10.436, -4.428], [-6.262, 6.262, -4.428], [2.087, 8.349, -2.952], [-2.087, 4.174, -2.952], [-2.087, 8.349, -2.952], [-6.262, 4.174, -2.952], [2.087, 4.174, -2.952], [-4.174, 8.349, -1.476], [0.0, 0.0, -1.476], [0.0, 4.174, -1.476], [0.0, 8.349, -1.476], [-4.174, 4.174, -1.476], [-4.174, 10.436, 0.0], [0.0, 2.087, 0.0], [0.0, 6.262, 0.0], [-4.174, 2.087, 0.0], [-4.174, 6.262, 0.0], [-2.087, 6.262, 1.476], [-2.087, 10.436, 1.476], [-6.262, 6.262, 1.476], [2.087, 6.262, 1.476], [-2.087, 2.087, 1.476], [-2.087, 8.349, 2.952], [-6.262, 4.174, 2.952], [2.087, 4.174, 2.952], [2.087, 8.349, 2.952], [-2.087, 4.174, 2.952], [0.0, 4.174, 4.428], [0.0, 8.349, 4.428], [-4.174, 4.174, 4.428], [-4.174, 8.349, 4.428], [0.0, 0.0, 4.428], [-0.02, 6.265, 5.913], [-4.18, 2.084, 5.926], [-4.231, 6.253, 5.877], [-4.086, 10.436, 5.915], [-0.019, 2.091, 5.924], [-6.289, 6.152, 7.396], [2.132, 6.247, 7.292], [-2.107, 2.102, 7.409], [-2.164, 6.303, 7.332], [-2.028, 10.435, 7.494], [-6.104, 8.31, 8.771], [2.127, 8.303, 8.81], [-2.21, 4.256, 8.842], [-2.177, 8.295, 8.956], [-6.237, 4.174, 9.013], [0.05, 4.31, 9.952], [0.036, 8.038, 10.232], [-4.223, 12.08, 10.405], [-4.155, 4.839, 10.541], [-4.246, 8.964, 10.496], [-0.514, 2.237, 11.439], [-4.138, 2.004, 11.477], [1.04, 5.674, 11.954], [-4.408, 8.388, 12.938], [-0.187, 2.878, 13.118], [-1.658, 7.026, 13.145], [-2.99, 11.188, 13.154], [-0.278, 9.787, 13.176], [2.511, 8.38, 13.165], [-5.844, 5.646, 13.177], [-5.027, 10.536, 13.168], [-2.97, 4.256, 13.206], [-2.306, 2.14, 13.247], [-3.715, 6.318, 13.276], [0.422, 7.73, 13.307], [-6.441, 7.659, 13.325], [-7.88, 4.881, 13.352], [-5.14, 3.608, 13.363], [-0.998, 4.976, 13.371], [-2.365, 9.072, 13.374], [-0.248, 2.85, 15.445], [-4.44, 8.426, 15.481], [2.524, 8.378, 15.464], [-0.204, 9.814, 15.476], [-1.639, 7.005, 15.495], [-3.033, 4.233, 15.515], [-3.07, 11.193, 15.506], [-5.122, 10.486, 15.373], [-5.793, 5.636, 15.523], [1.163, 5.649, 15.576], [-3.726, 6.325, 15.442], [-6.511, 7.72, 15.436], [0.436, 7.714, 15.473], [-2.325, 9.109, 15.458], [-2.317, 2.145, 15.466], [-0.933, 4.931, 15.48], [-5.125, 3.536, 15.477], [-7.904, 4.937, 15.488], [-4.419, 8.411, 17.739], [-1.636, 7.02, 17.781], [1.15, 5.625, 17.755], [-5.809, 5.626, 17.789], [-3.028, 4.233, 17.778], [-0.243, 2.842, 17.76], [-3.023, 11.193, 17.765], [-0.241, 9.806, 17.76], [2.54, 8.411, 17.773], [-5.112, 3.547, 17.682], [-2.324, 2.148, 17.687], [-7.901, 4.93, 17.692], [-2.334, 9.11, 17.677], [0.453, 7.726, 17.699], [-5.104, 10.508, 17.646], [-3.72, 6.326, 17.657], [-0.952, 4.931, 17.691], [-6.502, 7.703, 17.671], [-3.724, 6.321, 19.955], [-0.936, 4.926, 19.992], [-6.508, 7.707, 19.976], [-5.117, 3.536, 19.96], [-2.326, 2.146, 19.962], [-7.892, 4.932, 20.005], [-2.325, 9.106, 19.968], [0.45, 7.714, 19.999], [-5.112, 10.496, 19.937], [-0.226, 9.818, 20.06], [2.551, 8.413, 20.086], [-3.035, 11.207, 20.04], [-1.653, 7.01, 20.08], [1.165, 5.635, 20.069], [-4.421, 8.408, 20.053], [-3.036, 4.238, 20.065], [-0.251, 2.831, 20.088], [-5.801, 5.62, 20.066]]}, "structure_relaxed_in_r2scan": {"lattice_angstrom": [[4.174, 8.349, 0.0], [-8.349, 4.174, 0.0], [-2.11, -1.918, 38.106]], "species": ["C", "C", "C", "C", "Nb", "C", "Nb", "C", "C", "Nb", "C", "Nb", "C", "Nb", "Nb", "Nb", "Nb", "Nb", "Nb", "Nb", "Nb", "Nb", "Nb", "Nb", "Nb", "Nb", "Nb", "C", "C", "C", "C", "C", "P", "P", "P", "P", "P", "In", "In", "In", "In", "In", "P", "P", "P", "P", "P", "In", "In", "In", "In", "In", "P", "P", "P", "P", "P", "In", "In", "In", "In", "In", "P", "P", "P", "P", "P", "In", "In", "In", "In", "In", "P", "P", "P", "P", "P", "In", "In", "In", "In", "In", "P", "P", "P", "P", "P", "In", "In", "In", "In", "In", "P", "P", "P", "P", "P", "In", "In", "In", "In", "In", "P", "P", "P", "P", "P", "In", "In", "In", "In", "In", "P", "P", "P", "C", "C", "C", "C", "C", "C", "C", "Nb", "C", "Nb", "Nb", "Nb", "Nb", "Nb", "Nb", "Nb", "Nb", "Nb", "Nb", "Nb", "Nb", "Nb", "Nb", "Nb", "C", "Nb", "Nb", "C", "C", "C", "C", "C", "C", "C", "C", "C", "C", "C", "C", "C", "C", "C", "C", "C", "Nb", "Nb", "Nb", "Nb", "Nb", "Nb", "Nb", "Nb", "Nb", "C", "C", "C", "C", "C", "C", "C", "C", "C", "Nb", "Nb", "Nb", "Nb", "Nb", "Nb", "Nb", "Nb", "Nb"], "cartesian_positions_angstrom": [[-5.226, 4.812, -15.863], [0.349, 2.01, -15.833], [-2.431, 10.365, -15.818], [-1.04, 6.206, -15.839], [-4.509, 2.718, -15.968], [-2.427, 3.418, -15.831], [-4.529, 9.662, -15.931], [1.74, 4.8, -15.814], [-3.813, 7.588, -15.812], [1.067, 6.878, -15.904], [3.139, 7.593, -15.795], [-1.77, 1.328, -15.909], [0.356, 8.973, -15.773], [-3.133, 5.501, -15.89], [-0.344, 4.122, -15.89], [-7.303, 4.078, -15.87], [-1.714, 8.301, -15.863], [-5.892, 6.904, -15.873], [0.371, 2.014, -13.738], [-2.387, 3.499, -13.715], [-5.229, 4.769, -13.711], [1.672, 4.759, -13.689], [-2.428, 10.386, -13.666], [3.183, 7.602, -13.668], [-1.103, 6.193, -13.662], [0.286, 8.942, -13.642], [-3.754, 7.577, -13.641], [-3.097, 5.505, -13.662], [-0.345, 4.112, -13.59], [-7.305, 4.119, -13.608], [-1.742, 8.286, -13.58], [-5.939, 6.887, -13.476], [-1.727, 1.367, -12.527], [1.017, 6.826, -12.412], [-4.54, 2.692, -12.343], [-4.431, 9.769, -12.255], [-5.214, 6.415, -11.835], [-1.94, 6.242, -10.734], [-2.166, 10.434, -10.473], [2.245, 6.233, -10.223], [-1.441, 2.065, -10.088], [-6.99, 6.329, -10.027], [-2.074, 8.295, -9.04], [-2.094, 4.261, -8.958], [-6.308, 4.119, -8.876], [2.145, 8.318, -8.759], [2.054, 4.227, -8.693], [-0.048, 8.376, -7.438], [-4.172, 4.154, -7.457], [-4.097, 8.305, -7.416], [0.042, -0.071, -7.276], [-0.092, 4.273, -7.319], [-4.175, 2.093, -5.928], [-4.169, 6.226, -5.929], [-4.16, 10.357, -5.87], [-0.002, 2.107, -5.912], [-0.018, 6.344, -5.876], [2.087, 6.262, -4.428], [-2.087, 2.087, -4.428], [-2.087, 6.262, -4.428], [-2.087, 10.436, -4.428], [-6.262, 6.262, -4.428], [2.087, 8.349, -2.952], [-2.087, 4.174, -2.952], [-2.087, 8.349, -2.952], [-6.262, 4.174, -2.952], [2.087, 4.174, -2.952], [-4.174, 8.349, -1.476], [0.0, 0.0, -1.476], [0.0, 4.174, -1.476], [0.0, 8.349, -1.476], [-4.174, 4.174, -1.476], [-4.174, 10.436, 0.0], [0.0, 2.087, 0.0], [0.0, 6.262, 0.0], [-4.174, 2.087, 0.0], [-4.174, 6.262, 0.0], [-2.087, 6.262, 1.476], [-2.087, 10.436, 1.476], [-6.262, 6.262, 1.476], [2.087, 6.262, 1.476], [-2.087, 2.087, 1.476], [-2.087, 8.349, 2.952], [-6.262, 4.174, 2.952], [2.087, 4.174, 2.952], [2.087, 8.349, 2.952], [-2.087, 4.174, 2.952], [0.0, 4.174, 4.428], [0.0, 8.349, 4.428], [-4.174, 4.174, 4.428], [-4.174, 8.349, 4.428], [0.0, 0.0, 4.428], [0.002, 6.266, 5.904], [-4.169, 2.084, 5.921], [-4.217, 6.252, 5.871], [-4.075, 10.436, 5.914], [-0.015, 2.094, 5.92], [-6.278, 6.148, 7.387], [2.149, 6.262, 7.307], [-2.101, 2.104, 7.417], [-2.139, 6.283, 7.319], [-2.006, 10.432, 7.504], [-6.075, 8.309, 8.761], [2.158, 8.316, 8.836], [-2.21, 4.252, 8.842], [-2.155, 8.275, 8.934], [-6.196, 4.176, 9.016], [0.063, 4.257, 9.911], [0.049, 8.017, 10.206], [-4.165, 12.055, 10.422], [-4.144, 5.014, 10.51], [-4.215, 8.959, 10.489], [-0.589, 2.243, 11.414], [-4.254, 1.98, 11.485], [0.869, 5.839, 11.818], [-4.569, 8.451, 12.99], [-0.3, 2.924, 13.104], [-1.77, 7.069, 13.172], [-3.142, 11.226, 13.21], [-0.39, 9.829, 13.224], [2.384, 8.419, 13.202], [-5.942, 5.676, 13.238], [-5.172, 10.56, 13.24], [-3.103, 4.289, 13.249], [-2.407, 2.175, 13.221], [-3.835, 6.36, 13.279], [0.3, 7.787, 13.36], [-6.564, 7.67, 13.371], [-8.019, 4.928, 13.371], [-5.264, 3.624, 13.38], [-1.115, 5.02, 13.382], [-2.495, 9.115, 13.401], [-0.364, 2.927, 15.484], [-4.566, 8.462, 15.486], [2.412, 8.42, 15.486], [-0.352, 9.846, 15.526], [-1.746, 7.0, 15.517], [-3.153, 4.28, 15.519], [-3.177, 11.256, 15.538], [-5.232, 10.532, 15.43], [-5.918, 5.655, 15.544], [1.043, 5.696, 15.561], [-3.843, 6.384, 15.466], [-6.618, 7.75, 15.462], [0.318, 7.774, 15.495], [-2.464, 9.132, 15.459], [-2.438, 2.183, 15.467], [-1.059, 4.96, 15.489], [-5.239, 3.571, 15.482], [-8.034, 4.998, 15.499], [-4.53, 8.444, 17.738], [-1.76, 7.075, 17.779], [1.019, 5.662, 17.743], [-5.945, 5.679, 17.776], [-3.132, 4.273, 17.777], [-0.368, 2.875, 17.729], [-3.144, 11.219, 17.765], [-0.364, 9.836, 17.754], [2.415, 8.469, 17.765], [-5.217, 3.597, 17.701], [-2.466, 2.19, 17.734], [-8.023, 4.937, 17.694], [-2.445, 9.174, 17.717], [0.348, 7.746, 17.701], [-5.256, 10.545, 17.687], [-3.838, 6.345, 17.708], [-1.066, 4.984, 17.688], [-6.627, 7.754, 17.684], [-3.851, 6.363, 19.97], [-1.062, 4.971, 20.01], [-6.63, 7.756, 19.993], [-5.239, 3.583, 19.959], [-2.446, 2.187, 19.977], [-8.017, 4.977, 20.01], [-2.457, 9.145, 19.982], [0.329, 7.751, 20.018], [-5.235, 10.54, 19.967], [-0.367, 9.843, 20.038], [2.426, 8.443, 20.058], [-3.15, 11.233, 20.005], [-1.77, 7.051, 20.054], [1.034, 5.669, 20.064], [-4.549, 8.454, 20.036], [-3.162, 4.275, 20.039], [-0.361, 2.895, 20.059], [-5.93, 5.672, 20.022]]}}], "notes_on_the_results": {"notes": ["in cell 1 the two interfaces together are rich in the semiconductor's anions, as the search could choose among a face's endings and add atoms; a real contact with fewer to draw on could have another barrier", "the search could add or remove atoms at the chemical potentials given, as if from a reservoir, and the interface energy includes what that gained; had the two crystals been their only source, with pure elements left over, the same cells would give 1.53 J/m², or less if those elements reacted in turn"]}, "run_times": ["structure search with the learned potential PET-MAD, 6 runs (112 to 235 atoms): 557 to 1,398 s each on 16 vCPUs (AMD EPYC).", "r²SCAN relaxation in our DFT code, 3 runs (169 to 235 atoms): 390 to 704 s each on 16 vCPUs (AMD EPYC, Intel Xeon).", "r²SCAN single point in our DFT code (235 atoms): 560 s on 60 vCPUs (Intel Xeon).", "r²SCAN single point in our DFT code (169 atoms): 412 s on 16 vCPUs (Intel Xeon).", "r²SCAN single point in our DFT code (186 atoms): 185 s on 60 vCPUs (AMD EPYC)."]}